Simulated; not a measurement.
{"formula": "KMnP4O12", "space_group": "C2/m", "property": "dielectric response", "method": {"name": "r²SCAN+U (U = 1.7 eV on Mn) finite displacements for the vibrations and the Born charges, by forces and Berry phases, and HSE06 perturbation theory for the electronic permittivity, at 0 K, in its magnetic order", "program": "dft", "known_error": "In our tests of this method on magnetic insulators in which HSE06 gave a value, most of them with a U, the electronic permittivity was typically 5% from the measured one (12 crystals, whose mean errors reached 10%), and the static one typically 7% (15, many measured at room temperature, whose mean errors reached 21%)."}, "notes": ["Perturbation theory here doesn't take r²SCAN with spin, so the electronic permittivity is HSE06's, on the same structure.", "The indices and the reflectance, at normal incidence, hold well below the gap and above the vibrations, and the polarisability is by Clausius and Mossotti's relation. A single permittivity is a mean over directions, and the single index and the reflectance follow from the mean electronic permittivity. The principal indices are listed lowest first, and the birefringence is their spread.", "Tensors have x along a and y in the plane of a and b, and a Born tensor is that of the atom at its site's listed position, with a row for each direction of the field. An element's sites are numbered in the structure's order.", "The listed frequencies are harmonic, at Γ and transverse, with each degenerate set given once. Stability away from Γ wasn't calculated.", "The remaining notes are on the crystal's structure and ground state.", "In our tests on oxides, the gap in r²SCAN with a U missed measured ones by 0.5 eV on average, and was about as often too wide as too narrow.", "r²SCAN+U can choose the wrong magnetic order, or give one to a crystal that really has none."], "structure": {"cell": {"a": 16.598, "b": 12.298, "c": 5.267, "beta": 101.58}, "sites": [["K", "4i", 0.0964, 0, 0.7293], ["Mn", "4e", 0.25, 0.25, 0], ["P", "8j", 0.0763, 0.2211, 0.1735], ["P", "8j", 0.1875, 0.3807, 0.4854], ["O", "4g", 0, 0.2843, 0], ["O", "4i", 0.3481, 0, 0.5778], ["O", "8j", 0.0499, 0.1224, 0.2896], ["O", "8j", 0.106, 0.3132, 0.3858], ["O", "8j", 0.14, 0.2075, 0.0058], ["O", "8j", 0.2093, 0.3714, 0.7757], ["O", "8j", 0.2476, 0.1447, 0.6639]], "relaxed_in": "r²SCAN+U (U = 1.7 eV on Mn)", "starting_structure": "a calculated one from the Materials Cloud three-dimensional crystals database, as copied in the data set Massive Atomic Diversity"}, "values": {"static_permittivity": 5.48, "electronic_permittivity": 2.41, "ionic_permittivity": 3.07, "refractive_index": 1.55, "principal_refractive_indices": [1.529, 1.557, 1.575], "birefringence": 0.046, "reflectance_below_the_gap": 0.047, "electronic_polarisability_Å3_per_formula_unit": 20.1, "static_permittivity_tensor": [[5.7, 0, -0.04], [0, 5.16, 0], [-0.04, 0, 5.57]], "electronic_permittivity_tensor": [[2.47, 0, -0.02], [0, 2.34, 0], [-0.02, 0, 2.43]], "born_charges_e": [{"site": "K", "mean": 1.28, "tensor": [[1.23, 0, -0.02], [0, 1.41, 0], [-0.04, 0, 1.19]]}, {"site": "Mn", "mean": 3.3, "tensor": [[3.63, 0.07, -0.44], [-0.05, 2.61, -0.28], [-0.35, -0.66, 3.66]]}, {"site": "P1", "mean": 3.66, "tensor": [[4.7, -0.15, 0.33], [0.44, 2.8, 0.3], [0.24, 0.28, 3.49]]}, {"site": "P2", "mean": 3.78, "tensor": [[2.94, 0.23, 0.08], [-0.33, 4.32, -0.69], [0.12, 0.65, 4.09]]}, {"site": "O1", "mean": -1.77, "tensor": [[-2.73, 0, -1.43], [0, -0.96, 0], [-0.99, 0, -1.61]]}, {"site": "O2", "mean": -1.95, "tensor": [[-0.81, 0, -0.07], [0, -3.91, 0], [-0.03, 0, -1.12]]}, {"site": "O3", "mean": -1.34, "tensor": [[-1.45, -0.22, 0.06], [-0.28, -1.36, 0.26], [0.05, 0.25, -1.21]]}, {"site": "O4", "mean": -1.71, "tensor": [[-1.66, -0.78, -0.57], [-0.73, -1.75, -0.77], [-0.69, -1.11, -1.73]]}, {"site": "O5", "mean": -1.71, "tensor": [[-3.08, -0.12, 0.78], [-0.26, -0.82, -0.08], [0.62, -0.09, -1.23]]}, {"site": "O6", "mean": -1.64, "tensor": [[-0.76, 0.08, -0.16], [0.21, -1.43, 0.95], [-0.12, 0.55, -2.72]]}, {"site": "O7", "mean": -1.48, "tensor": [[-1.36, 0.2, 0.46], [0.28, -1.34, -0.26], [0.48, -0.46, -1.75]]}], "infrared_active_frequencies_cm-1": [73, 76, 83, 101, 119, 131, 133, 152, 164, 180, 183, 187, 202, 208, 224, 243, 251, 267, 281, 296, 330, 349, 350, 363, 369, 387, 425, 427, 466, 475, 487, 494, 528, 540, 564, 588, 590, 632, 716, 745, 761, 770, 909, 948, 1028, 1043, 1079, 1092, 1123, 1126, 1199, 1204, 1283, 1294], "permittivity_that_each_adds": [0.06, 0.05, 0.31, 0.09, 0.24, 0.13, 0.0, 0.04, 0.06, 0.01, 0.0, 0.01, 0.01, 0.01, 0.02, 0.2, 0.0, 0.08, 0.01, 0.04, 0.03, 0.18, 0.01, 0.11, 0.05, 0.0, 0.24, 0.05, 0.09, 0.09, 0.04, 0.0, 0.02, 0.02, 0.04, 0.0, 0.03, 0.01, 0.01, 0.0, 0.01, 0.01, 0.22, 0.16, 0.09, 0.01, 0.02, 0.0, 0.0, 0.02, 0.0, 0.07, 0.03, 0.02], "other_optical_frequencies_cm-1": [38, 86, 91, 96, 106, 117, 117, 126, 137, 164, 188, 191, 202, 210, 228, 234, 242, 281, 284, 330, 333, 362, 378, 403, 431, 450, 458, 465, 485, 517, 520, 539, 581, 582, 597, 719, 723, 762, 788, 879, 1000, 1000, 1039, 1093, 1101, 1142, 1175, 1195, 1200, 1286, 1325], "highest_polar_longitudinal_frequency_cm-1": 1330}, "ground_state": {"method": "r²SCAN+U", "program": "dft", "energy_above_hull_meV_per_atom": 0, "magnetic_order": "antiferromagnetic"}, "notes_on_the_results": {"notes": ["Of the 3.07 that the ions add to the mean permittivity, 0.31 comes from the vibration at 83 cm⁻¹ (kinetic energy 43% O and 43% K). The polar vibrations' mean frequency, weighted by what each adds and taken over inverse squares, is 171 cm⁻¹. That leaves out those under 76 cm⁻¹, which together add only 0.06.", "The lowest optical vibration's kinetic energy is 93% O, and the highest one's 58% O and 42% P.", "The structure's symmetry forbids piezoelectricity.", "For comparison, the crystal was relaxed again and calculated wholly in PBEsol, with a U of 3.9 eV on Mn. Its volume there is 0.6% larger. Its gap on the k-mesh is then 1.81 eV. That gives a mean electronic permittivity of 2.68 and a static one of 6.04, with the lowest vibration at 42 cm⁻¹. That relaxation, and any run in PBEsol with phonons or Berry phases, count in this record's times, but not in its values."]}, "run_times": {"this_property": ["r²SCAN+U finite-difference Γ-point phonons with their ground state (72 atoms, 18 k-points, spin-polarised): 81 min on 16 vCPUs (AMD EPYC).", "r²SCAN+U single point with Berry-phase polarisation, 57 runs (72 atoms, 3×3×3 k-mesh, spin-polarised): 52 s to 2.2 min each on 16 vCPUs (AMD EPYC), summing to 99 min.", "HSE06 single point (72 atoms, 6 k-points, spin-polarised): 25 min on 16 vCPUs (AMD EPYC).", "HSE06 DFPT permittivity and Born charges with their ground state (72 atoms, 6 k-points, further k-points of its own for the field's response, spin-polarised): 22 min on 32 vCPUs (AMD EPYC).", "PBEsol+U single point, 3 runs (72 atoms, spin-polarised): from 18 s (12 k-points) to 38 s (36 k-points) on 16 vCPUs (AMD EPYC), summing to 81 s.", "PBEsol+U search for the lowest filling of the orbitals (72 atoms, 4 k-points, spin-polarised, light settings): 43 s on 4 vCPUs (AMD EPYC).", "PBEsol+U relaxation (72 atoms, 12 k-points, spin-polarised, 8 steps): 44 s on 16 vCPUs (AMD EPYC).", "PBEsol+U single point with band energies, 2 runs (72 atoms, 36 k-points, spin-polarised): 69 s (bands at 33 k-points) and 70 s (bands at 34 k-points) on 16 vCPUs (AMD EPYC).", "PBEsol+U DFPT Γ-point phonons, permittivity and Born charges with their ground state (72 atoms, 18 k-points, further k-points of its own for the field's response, spin-polarised): 18 min on 16 vCPUs (AMD EPYC).", "Together these used 72 vCPU-hours."]}}